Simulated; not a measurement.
{"formula": "KSmTe2", "space_group": "R-3m", "property": "refractive index and optical absorption", "method": {"name": "r²SCAN+rVV10 by independent particles, moved to HSE06's gap, without excitons, local fields, phonons or spin–orbit coupling", "program": "our DFT code"}, "notes": ["If p, d or f levels of Te form a band edge, spin–orbit coupling mixes them, which can shrink the spread between polarisations. The 4f electrons of Sm are held in the core, so every transition from or to them is missing, and the real crystal can absorb light below these onsets.", "The onsets share the error of HSE06's gap. In our tests on six semiconductors with 4f electrons in the core, HSE06's gap was narrower than the measured one, mostly an edge of absorption, by 0.35 eV on average and by up to 0.6.", "Coordinates of k are in the reciprocal axes of the conventional cell.", "The remaining notes are on the crystal's structure and ground state.", "Sm is calculated as trivalent, with its 4f electrons held in the core, so their moment and levels are left out. Its PAW file is pslibrary's, regenerated with an added f projector that was set by agreement with VASP.", "Sm's empty 4f level may really lie below the conduction band, and narrow the gap.", "The gap in r²SCAN+rVV10 is typically 20 to 30% too narrow, by our tests.", "With spin–orbit coupling a gap in r²SCAN+rVV10 is usually too narrow, so it needn't be nearer the real one than the gap without.", "The ground state's values with spin–orbit coupling are our DFT code's without it, plus the changes that VASP finds in r²SCAN, since our DFT code can't add it with our PAW files that hold 4f electrons in the core."], "caution": "Some of these results are doubtful; see the notes after them.", "values": {"refractive_index_at_long_wavelengths": 2.5, "electronic_permittivity": 6.25, "refractive_index_at_589_nm": 2.81, "refractive_index_at_589_nm_by_polarisation": {"across c": 2.92, "along c": 2.59}, "birefringence_at_long_wavelengths": 0.179, "birefringence_at_589_nm": 0.326, "abbe_number": null, "onset_of_direct_absorption_at_1_per_μm_eV": 2.77, "onset_above_band_gap_eV": 0.91, "onset_of_direct_absorption_at_10_per_μm_eV": 2.88, "direct_absorption_at_589_nm_per_μm": 0, "efficiency_of_an_ideal_solar_cell_0.5_μm_thick_by_direct_absorption_percent": 4.6}, "structure": {"cell": {"a": 4.53, "c": 24.323}, "sites": [["K", "3a", 0, 0, 0], ["Sm", "3b", 0, 0, 0.5], ["Te", "6c", 0, 0, 0.2386]], "relaxed_in": "r²SCAN+rVV10", "starting_structure": "a calculated one from the Materials Project"}, "ground_state": {"method": "r²SCAN+rVV10", "program": "our DFT code", "energy_above_hull_meV_per_atom": 0, "magnetic_order_without_4f_moments": "none"}, "notes_on_the_results": {"notes": ["Every transition is moved up by 0.44 eV, which makes the least direct gap 2.77 eV, as in HSE06. The band gap in HSE06 is 1.86 eV, and without phonons nothing is absorbed between the two.", "The transition across r²SCAN+rVV10's least direct gap, at the zone-boundary point k = (0, 0.5, 1), is allowed: its Kane energy 2|p|²/m is 2.32 eV, as a mean over polarisations (3.5 across c and 0.00 along c).", "Some polarisation reaches 1 per μm at 2.77 eV, and at 2.88 eV all of them do, a spread of 0.11 eV. By axis, it is first reached at 2.77 eV across c and 2.88 eV along c.", "Up to 10 eV, the mean ε₂, smoothed, has peaks of 12 at 3.2 eV and 9.4 at 5.3 eV.", "The mean index rises by 0.4071 from 656 to 486 nm, for an Abbe number of 4.5, which doesn't count, since with phonons the crystal would absorb some of that light across its indirect gap.", "Sunlight (AM1.5G) offers 17.9 mA/cm² above the band gap of 1.86 eV, of which a film 500 nm thick on a mirror, with no reflection at its front, absorbs 3.3 by direct transitions. With only the radiative loss of a perfect absorber with that gap, a film's efficiency would be 4.6%. With so indirect a gap a real film also absorbs with a phonon's help, as silicon does, and could be far more efficient.", "Spin–orbit coupling, which is left out, narrows the least direct gap by an estimated 0.23 eV, and may move the onsets by as much. A solar cell's efficiency could be far from this one.", "The remaining notes are on the crystal's structure and ground state.", "The ground state's band edges weren't searched for again with spin–orbit coupling, so its gap with that may be too wide."], "on_the_method": {"known_error": "We have no test with 4f electrons held in the core, and in our tests on 54 other crystals with direct gaps over 1.2 eV, it missed the refractive index measured below the gap by 3% on average."}}, "run_times": {"this_property": ["Our DFT code, HSE06 single point with band energies (4 atoms, 108 k-points, bands at 2 k-points): 28 s on 16 vCPUs (AMD EPYC).", "Our DFT code, r²SCAN+rVV10 single point with independent-particle optics, 2 runs (4 atoms, 108 k-points): 14 s (1 k-point for the optics, 14 empty bands) and 72 s (31 empty bands) on 4 vCPUs (AMD EPYC).", "Together these used 13 vCPU-minutes."]}}